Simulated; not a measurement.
{"formula": "Ba2Au3InSn4", "space_group": "P-4m2", "property": "orbital make-up of the electronic states", "method": {"name": "r²SCAN, with Löwdin's projections of the states", "program": "our DFT code", "known_error": "In our tests on 61 crystals, our DFT code and VASP agreed within 0.05 eV on a centre and 1 point on a share nine times in ten, but another choice of orbitals often changes a share by 10 to 60% of itself, and typically moves a centre by 0.1 eV, or by 0.3 for an early metal's d and 0.7 for a metal's p."}, "notes": ["Our DFT code projects the states on free atoms' orbitals, made orthogonal by Löwdin's method, and our own script averages over energy, so counts and shares are approximate.", "A shell's centre is the mean energy of the middle 80% of its filled states, over all its element's atoms, and its marks are the means around their 10% and 90% points. Its count includes its share of the bonds, so a formally empty shell has one too.", "Energies are from the Fermi level, and states are counted down to −12 eV, or −17 for Ba 5p, In 5s, In 5p, Sn 5s and Sn 5p. A shell may have gaps between its marks, so its centre is a mean and needn't be a level. Weight in a distant band can pull a mark far out, and the centre too.", "Densities of states are of both spins, and are converged to about 5%, except beside narrow peaks and in dips. Those at the Fermi level are averaged over about 0.1 eV, so beside a steep edge they take in its tail.", "The rest of the states lies in shells that aren't named, such as most elements' outer s, or in no orbital, as between the atoms. Most metals' empty p shells aren't projected on, so their neighbours' counts and shares take in part of that weight.", "The empty d shell of Ba is projected on for the shares, and not for the counts.", "The d shell of Ba is wide enough to take in part of the neighbours' states, so its weight at the Fermi level can be too high.", "These states are calculated without spin–orbit coupling, which would split Au 5d, Ba 5p, In 5p and Sn 5p."], "structure": {"cell": {"a": 4.816, "c": 11.661}, "sites": [["Ba", "2g", 0, 0.5, 0.2515], ["Au", "1a", 0, 0, 0], ["Au", "2g", 0, 0.5, 0.6272], ["In", "1b", 0.5, 0.5, 0], ["Sn", "1c", 0.5, 0.5, 0.5], ["Sn", "1d", 0, 0, 0.5], ["Sn", "2g", 0, 0.5, 0.8614]], "relaxed_in": "r²SCAN", "starting_structure": "a calculated one from the Alexandria database"}, "values": {"filled_shells": {"Ba 5p": {"electrons_per_atom": 6.0, "centre_eV": -13.87, "lower_mark_eV": -14.0, "upper_mark_eV": -13.4}, "Au 5d": {"electrons_per_atom": 9.7, "centre_eV": -4.81, "lower_mark_eV": -5.7, "upper_mark_eV": -3.5}, "In 5s": {"electrons_per_atom": 1.2, "centre_eV": -5.93, "lower_mark_eV": -9.3, "upper_mark_eV": -1.9}, "In 5p": {"electrons_per_atom": 2.2, "centre_eV": -3.8, "lower_mark_eV": -8.7, "upper_mark_eV": -0.9}, "Sn 5s": {"electrons_per_atom": 1.6, "centre_eV": -7.3, "lower_mark_eV": -9.5, "upper_mark_eV": -2.3}, "Sn 5p": {"electrons_per_atom": 3.1, "centre_eV": -2.84, "lower_mark_eV": -6.6, "upper_mark_eV": -0.5}}, "states_at_the_fermi_level_per_eV_per_atom": 0.35, "mean_states_per_eV_per_atom_in_ranges_from_the_fermi_level": {"−1.5 to 0 eV": 0.47, "−0.3 to 0 eV": 0.4, "0 to 0.3 eV": 0.33, "0 to 1.5 eV": 0.28}, "shares_at_the_fermi_level_percent": {"Sn 5p": 51, "Ba 5d": 18, "Au 5d": 9, "Sn 5s": 6, "In 5p": 5, "In 5s": 2, "the rest": 10}, "states_at_the_fermi_level_per_eV_per_atom_of_its_element": {"Ba 5d": 0.31, "Au 5d": 0.1, "In 5s": 0.064, "In 5p": 0.16, "Sn 5s": 0.05, "Sn 5p": 0.45}}, "ground_state": {"method": "r²SCAN", "program": "our DFT code", "energy_above_hull_meV_per_atom": 3, "magnetic_order": "none"}, "notes_on_the_results": {"notes": ["Within 1.5 eV of the Fermi level the density of states, per eV and atom and averaged over about 0.1 eV, is highest (0.59) at −1.25 eV. Within 1.5 eV of the Fermi level it is lowest (0.19) at +0.60 eV."]}, "run_times": {"this_property": ["Our DFT code, r²SCAN single point with density of states, 2 runs (10 atoms, 192 k-points, 1,176-point k-mesh for the density of states): 40 to 42 s each on 16 vCPUs (AMD EPYC).", "Of these, the runs added for the analysis of the shells (methods run: r²SCAN) used 11 vCPU-minutes.", "Of these, the runs added for the analysis of the Fermi level (methods run: r²SCAN) used 11 vCPU-minutes.", "A calculation may also rest on runs that weren't added for it."]}}